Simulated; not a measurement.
{"formula": "CdBeS2", "space_group": "I-42d", "property": "doping limits", "method": {"name": "r²SCAN supercells of the charged native defects, at one k-point, corrected for their size, and set against HSE06's band edges", "program": "VASP 6.6.1, with our DFT code for the band edges and the permittivity, and pydefect 0.10.1 for the correction", "known_error": "Where two crystals' limits differed by 0.75 eV or more, the one with the lower value had reached the higher measured carrier density in 26 of 26 p-type pairs, mostly against three oxides, and 36 of 47 n-type ones, and in wide gaps the limits can be too hopeful by 0.7 eV or more."}, "notes": ["The limits are from vacancies of Cd, Be and S; interstitial Cd, Be and S; the antisites S on Cd, S on Be, Cd on S and Be on S. Net charges are in brackets, with any spin. With its electrons paired, each is taken at its usual charges, or, if it has none, at growing charges of both signs, up to one that is too great for it, and beyond 4 only as far as its ions' full charges lead. Unpaired electrons are tried where one of those states has a level for them. A listed state needn't be the defect's stable one anywhere in the gap, and at a high charge may include carriers that the host traps beside it. The supercell has 48 atoms, and its images lie 10.0 Å apart. There, at one mean-value k-point, away from Γ, VASP relaxed 62 defect structures with PBEsol, and then, with r²SCAN, each defect's best at each charge that it held. A relaxation stops, often at its first step in the second functional, once it is predicted to gain under 4 meV more in the first or 8 meV in the second, and that gain is counted. One that runs out of steps may have up to 50 meV left. The size correction (after Kumagai and Oba) uses a static permittivity of 8.9 to 9.0 by axis.", "A limit is the Fermi level at which the first of these native defects costs nothing, and says nothing of whether a dopant dissolves or is shallow.", "The remaining notes are on the crystal's structure and ground state.", "The gap in r²SCAN is typically 20 to 30% too narrow, by our tests."], "values": {"host_band_gap_eV": 3.52, "p_type_limit_above_valence_band_eV": -0.12, "n_type_limit_below_conduction_band_eV": 0.41, "growth_for_these_limits": "the best for each doping"}, "structure": {"cell": {"a": 5.47, "c": 10.183}, "sites": [["Cd", "4a", 0, 0, 0], ["Be", "4b", 0, 0, 0.5], ["S", "8d", 0.3137, 0.25, 0.125]], "relaxed_in": "r²SCAN", "starting_structure": "a calculated one from the Alexandria database"}, "ground_state": {"method": "r²SCAN", "program": "our DFT code", "energy_above_hull_meV_per_atom": 36, "magnetic_order": "none"}, "notes_on_the_results": {"notes": ["Aligned by the mean electrostatic potential, HSE06's valence-band top lies 0.42 eV below r²SCAN's, and its conduction-band bottom 0.13 eV above r²SCAN's, whose gap is 2.98 eV with the supercell's settings. The chemical potentials are bounded by the crystal's competing phases, calculated in our DFT code with r²SCAN at 0 K. Any lower form of its own formula is ignored. These energies put the crystal 36 meV per atom above its competing phases of other formulas, so it is taken as level with them, which narrows the chemical potentials' range or fixes them.", "p-type limit: −0.12 eV, counted from the valence-band top into the gap, and so inside the band. Only with the Fermi level there would the S vacancy (2+) cost nothing. In a gap this wide, the error in that edge leaves it open whether p-type doping is hindered. This is with chemical potentials, counted from the elements at 0 K, of −1.62 eV for Cd, −2.44 eV for Be and 0.00 eV for S, in equilibrium with elemental S, solid BeS from the Materials Project and solid CdS from the Materials Project.", "In that growth, with the Fermi level at the valence-band top, the formation energies, in the order in which the donors would pin it, are 0.25 eV for the S vacancy (2+), 0.32 eV for interstitial Be (2+), 0.88 eV for S on Cd (3+, spin 1/2), 1.36 eV for S on Be (4+), 1.36 eV for S on Cd (4+), 1.14 eV for S on Be (3+, spin 1/2), 0.95 eV for S on Cd (2+), 1.13 eV for interstitial Cd (2+), 1.23 eV for S on Be (2+), 2.50 eV for Be on S (4+), 2.52 eV for Cd on S (4+), 2.52 eV for Cd on S (3+, spin 1/2), 3.01 eV for Be on S (3+, spin 1/2), 2.09 eV for Cd on S (2+), 1.07 eV for S on Cd (+, spin 1/2), 1.61 eV for S on Be (+, spin 1/2), 3.41 eV for Be on S (2+), 1.83 eV for the S vacancy (+, spin 1/2), 3.04 eV for interstitial Be (+, spin 1/2), 3.45 eV for interstitial Cd (+, spin 1/2), 4.29 eV for Cd on S (+, spin 1/2) and 5.69 eV for Be on S (+, spin 1/2). Where a defect costs more at a greater charge, by these energies it never takes that charge with the Fermi level in the gap. Around the S vacancy (2+), its 2 nearest Be (at first 2.13 Å away) move about 0.55 Å outwards, and its 2 nearest Cd (at first 2.54 Å away) move about 0.5 Å outwards.", "n-type limit: 0.41 eV, counted from the conduction-band bottom into the gap. With the Fermi level there, the Cd vacancy (2−) costs nothing. This is with chemical potentials, counted from the elements at 0 K, of 0.00 eV for Cd, −0.82 eV for Be and −1.62 eV for S, in equilibrium with elemental Cd, solid BeS from the Materials Project and solid CdS from the Materials Project.", "In that growth, with the Fermi level at the conduction-band bottom, the formation energies, in the order in which the acceptors would pin it, are −0.81 eV for the Cd vacancy (2−), −0.58 eV for the Be vacancy (2−), 1.78 eV for the S vacancy (2−), 4.22 eV for S on Be (4−), 4.82 eV for Be on S (4−), 4.87 eV for Cd on S (4−), 6.44 eV for Cd on S (5−, spin 1/2), 3.92 eV for Cd on S (3−, spin 1/2), 4.29 eV for Be on S (3−, spin 1/2), 4.29 eV for S on Be (3−, spin 1/2), 1.51 eV for the Cd vacancy (−, spin 1/2), 3.12 eV for S on Be (2−), 3.13 eV for interstitial S (2−), 1.60 eV for the Be vacancy (−, spin 1/2), 3.24 eV for Cd on S (2−), 1.69 eV for the S vacancy (−, spin 1/2), 4.12 eV for Be on S (2−), 3.33 eV for Cd on S (−, spin 1/2), 3.97 eV for Be on S (−, spin 1/2), 4.28 eV for interstitial S (−, spin 1/2) and 4.39 eV for S on Be (−, spin 1/2). Where a defect costs more at a greater charge, by these energies it never takes that charge with the Fermi level in the gap. Around the Cd vacancy (2−), its 4 nearest S (at first 2.54 Å away) move about 0.1 Å inwards.", "HSE06 often falls short in a gap this wide. DD-RSH-CAM, a hybrid whose exact exchange follows the crystal's screening in r²SCAN, puts the band edges 4.1 eV apart, by our DFT code and without spin–orbit coupling. With its edges in place of HSE06's, the same defects would give a p-type limit of 0.18 eV and an n-type limit of 0.64 eV. In our tests on four oxides and nitrides, published n-type limits lay within about 0.2 eV of DD-RSH-CAM's, and three p-type ones between the two hybrids'."]}, "run_times": {"this_property": ["Our DFT code, r²SCAN single point (8 atoms, 75 k-points): 7 s on 4 vCPUs (Intel Xeon).", "Our DFT code, HSE06 single point (8 atoms, 75 k-points): 28 s on 16 vCPUs (Intel Xeon).", "Our DFT code, r²SCAN single point with band energies (8 atoms, 147 k-points, bands at 4 k-points): 8 s on 4 vCPUs (Intel Xeon).", "Our DFT code, r²SCAN DFPT Γ-point phonons, permittivity and Born charges with their ground state (8 atoms, 5×5×5 k-mesh, further k-points of its own for the field's response): 19 s on 16 vCPUs (AMD EPYC).", "pydefect, finite-size charge corrections, 105 runs: 2 to 4 s each on 4 vCPUs, summing to 4.2 min.", "Our DFT code, r²SCAN DFPT permittivity and Born charges with their ground state (8 atoms, 5×5×5 k-mesh, further k-points of its own for the field's response): 11 s on 16 vCPUs (AMD EPYC).", "Our DFT code, RPA@r²SCAN dielectric matrix at one q-point with its ground state (8 atoms, 4 k-points, 636 empty bands, 150 eV screening cutoff): 13 s on 16 vCPUs (Intel Xeon).", "Our DFT code, DD-RSH-CAM single point (8 atoms, 75 k-points): 33 s on 16 vCPUs (Intel Xeon).", "Its runs, timed or not, include those on the perfect crystal, and any on an element, but not those behind its hull of competing phases."]}}